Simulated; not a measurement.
{"formula": "La2MoO6", "space_group": "P2_1/c", "property": "dielectric response", "method": {"name": "r²SCAN perturbation theory, at 0 K", "program": "dft", "known_error": "In our tests against measurements, in r²SCAN, electronic permittivities under 5, in transition metals' compounds, were typically 10% off (4 crystals), and static ones from 20 to 40 were 16% off (20, mostly measured at room temperature)."}, "notes": ["The indices and the reflectance, at normal incidence, hold well below the gap and above the vibrations, and the polarisability is by Clausius and Mossotti's relation. A single permittivity is a mean over directions, and the single index and the reflectance follow from the mean electronic permittivity. The principal indices are listed lowest first, and the birefringence is their spread.", "Tensors have x along a and y in the plane of a and b, and a Born tensor is that of the atom at its site's listed position, with a row for each direction of the field. An element's sites are numbered in the structure's order.", "The listed frequencies are harmonic, at Γ and transverse, with each degenerate set given once. Stability away from Γ wasn't calculated.", "The remaining notes are on the crystal's structure and ground state.", "The gap in r²SCAN is typically 20 to 30% too narrow, by our tests."], "caution": "The crystal's structure or ground state is in some doubt; see the notes after the results.", "structure": {"cell": {"a": 5.565, "b": 6.258, "c": 9.153, "beta": 122.11}, "sites": [["La", "4e", 0.2842, 0.0862, 0.7507], ["Mo", "2a", 0, 0, 0], ["O", "4e", 0.094, 0.059, 0.2286], ["O", "4e", 0.2082, 0.7357, 0.0747], ["O", "4e", 0.3372, 0.1481, 0.0482]], "relaxed_in": "r²SCAN", "starting_structure": "a calculated one from the Materials Project"}, "values": {"static_permittivity": 26.8, "electronic_permittivity": 4.59, "ionic_permittivity": 22.2, "refractive_index": 2.14, "principal_refractive_indices": [2.089, 2.159, 2.177], "birefringence": 0.087, "reflectance_below_the_gap": 0.132, "electronic_polarisability_Å3_per_formula_unit": 17.6, "static_permittivity_tensor": [[29.8, 0, 2.6], [0, 27.9, 0], [2.6, 0, 22.7]], "electronic_permittivity_tensor": [[4.59, 0, 0.13], [0, 4.74, 0], [0.13, 0, 4.44]], "born_charges_e": [{"site": "La", "mean": 4.27, "tensor": [[4.31, -0.15, 0.39], [-0.24, 4.56, -0.38], [-0.09, -0.92, 3.94]]}, {"site": "Mo", "mean": 6.99, "tensor": [[7.17, -0.3, -0.49], [-1.03, 7.05, 0.36], [0.74, -0.43, 6.76]]}, {"site": "O1", "mean": -2.57, "tensor": [[-2.45, -0.39, 0.96], [-0.41, -2.26, -0.72], [0.86, -0.71, -2.99]]}, {"site": "O2", "mean": -2.64, "tensor": [[-1.98, 0.58, -0.69], [0.53, -3.87, 1.04], [-0.67, 1.08, -2.08]]}, {"site": "O3", "mean": -2.56, "tensor": [[-3.47, -0.24, -0.42], [-0.27, -1.95, -0.34], [-0.47, -0.15, -2.25]]}], "infrared_active_frequencies_cm-1": [51, 67, 72, 141, 144, 152, 164, 170, 179, 234, 242, 252, 275, 303, 318, 331, 354, 364, 384, 430, 455, 525, 528, 542, 556, 573, 641], "permittivity_that_each_adds": [1.2, 0.59, 0.14, 5.18, 0.5, 3.66, 0.81, 0.52, 2.38, 0.38, 0.32, 0.53, 0.06, 0.05, 0.08, 1.89, 0.31, 0.98, 1.16, 0.0, 0.09, 0.46, 0.23, 0.46, 0.0, 0.22, 0.01], "other_optical_frequencies_cm-1": [97, 97, 108, 116, 125, 140, 190, 207, 227, 235, 267, 272, 401, 414, 432, 443, 454, 496, 519, 556, 582, 587, 754, 756], "highest_polar_longitudinal_frequency_cm-1": 705}, "ground_state": {"method": "r²SCAN", "program": "dft", "energy_above_hull_meV_per_atom": 92, "magnetic_order": "none"}, "notes_on_the_results": {"notes": ["Of the 22.2 that the ions add to the mean permittivity, 5.18 comes from the vibration at 141 cm⁻¹ (kinetic energy 48% O, 30% La and 22% Mo), 3.66 from that at 152 cm⁻¹ (52% O, 33% La and 14% Mo) and 2.38 from that at 179 cm⁻¹ (47% O, 28% Mo and 24% La). The lowest vibration that adds 0.1 or more is at 51 cm⁻¹ (69% La and 28% Mo), and adds 1.20. The polar vibrations' mean frequency, weighted by what each adds and taken over inverse squares, is 133 cm⁻¹.", "The lowest optical vibration's kinetic energy is 69% La and 28% Mo, and the highest one's 100% O.", "The structure's symmetry forbids piezoelectricity.", "The remaining notes are on the crystal's structure and ground state.", "The crystal lies 92 meV per atom above another structure of this formula, one from the Materials Project in space group I4_1/acd."]}, "run_times": {"this_property": ["r²SCAN DFPT Γ-point phonons, permittivity and Born charges with their ground state (18 atoms, 60 k-points, further k-points of its own for the field's response): 69 s on 16 vCPUs (Intel Xeon)."]}}